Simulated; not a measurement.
{"formula": "Au2ZnAl2", "space_group": "Pmmn", "property": "orbital make-up of the electronic states", "method": {"name": "r²SCAN, with Löwdin's projections of the states", "program": "our DFT code", "known_error": "In our tests on 61 crystals, our DFT code and VASP agreed within 0.05 eV on a centre and 1 point on a share nine times in ten, but another choice of orbitals often changes a share by 10 to 60% of itself, and typically moves a centre by 0.1 eV, or by 0.3 for an early metal's d and 0.7 for a metal's p."}, "notes": ["Our DFT code projects the states on free atoms' orbitals, made orthogonal by Löwdin's method, and our own script averages over energy, so counts and shares are approximate.", "A shell's centre is the mean energy of the middle 80% of its filled states, over all its element's atoms, and its marks are the means around their 10% and 90% points. Its count includes its share of the bonds, so a formally empty shell has one too.", "In our tests against measurement (in arXiv:1505.05245 and arXiv:2007.11150), r²SCAN put the d states of Zn and Cd 1.6 to 3.2 eV too high.", "Energies are from the Fermi level, and states are counted down to −12 eV, or −17 for Zn 3d and Al 3p. A shell may have gaps between its marks, so its centre is a mean and needn't be a level. Weight in a distant band can pull a mark far out, and the centre too.", "Densities of states are of both spins, and are converged to about 5%, except beside narrow peaks and in dips. Those at the Fermi level are averaged over about 0.1 eV, so beside a steep edge they take in its tail.", "The rest of the states lies in shells that aren't named, such as most elements' outer s, or in no orbital, as between the atoms. Most metals' empty p shells aren't projected on, so their neighbours' counts and shares take in part of that weight.", "These states are calculated without spin–orbit coupling, which would split Au 5d."], "values": {"filled_shells": {"Au 5d": {"electrons_per_atom": 9.6, "centre_eV": -5.82, "lower_mark_eV": -7.4, "upper_mark_eV": -4.2}, "Zn 3d": {"electrons_per_atom": 10.0, "centre_eV": -7.77, "lower_mark_eV": -8.2, "upper_mark_eV": -6.5}, "Al 3p": {"electrons_per_atom": 2.5, "centre_eV": -3.96, "lower_mark_eV": -8.3, "upper_mark_eV": -0.7}}, "states_at_the_fermi_level_per_eV_per_atom": 0.25, "mean_states_per_eV_per_atom_in_ranges_from_the_fermi_level": {"−1.5 to 0 eV": 0.3, "−0.3 to 0 eV": 0.26, "0 to 0.3 eV": 0.22, "0 to 1.5 eV": 0.18}, "shares_at_the_fermi_level_percent": {"Al 3p": 52, "Au 5d": 10, "Zn 3d": 1, "the rest": 38}, "states_at_the_fermi_level_per_eV_per_atom_of_its_element": {"Au 5d": 0.06, "Zn 3d": 0.007, "Al 3p": 0.32}}, "structure": {"origin_choice": 2, "cell": {"a": 4.316, "b": 4.324, "c": 9.22}, "sites": [["Au", "2a", 0.25, 0.25, 0.0146], ["Au", "2a", 0.25, 0.25, 0.6545], ["Zn", "2b", 0.25, 0.75, 0.8132], ["Al", "2b", 0.25, 0.75, 0.1821], ["Al", "2b", 0.25, 0.75, 0.5014]], "relaxed_in": "r²SCAN", "starting_structure": "a calculated one from the Alexandria database"}, "ground_state": {"method": "r²SCAN", "program": "our DFT code", "energy_above_hull_meV_per_atom": 20, "magnetic_order": "none"}, "notes_on_the_results": {"notes": ["Within 1.5 eV of the Fermi level the density of states, per eV and atom and averaged over about 0.1 eV, is highest (0.34) at −1.25 eV. Within 1.5 eV of the Fermi level it is lowest (0.14) at +1.10 eV."]}, "run_times": {"this_property": ["Our DFT code, r²SCAN single point with density of states (10 atoms, 256 k-points, 1,575-point k-mesh for the density of states): 18 s on 16 vCPUs (AMD EPYC)."]}}